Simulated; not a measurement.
{"series": "Al(CH3CH(CH2)CH3)2Br* → Al(CH3CH(CH2)CH3)Br* + CH3CH(CH2)CH3* (CH3CH(CH2)CH3 is isobutyl, C4H9), on the clean faces of conductors", "what_changes": "the face", "about": "These values are gathered from the members' own records, and the series may have further members that aren't given here. A pair of members is compared in the methods that have both. The methods disagree on it if two put it in opposite orders, each by more than any stated margin, and it's otherwise too close to tell if one is within that margin. Signs are counted likewise. A percentage is null where the mean size is within the margin. Agreement between methods doesn't show that they're right.", "quantities": [{"quantity": "the reaction's energy, in eV", "methods_and_checks": ["Plane-wave PAW DFT. rev-vdW-DF2 made the structures and vibrations, from starts that learned potentials proposed, and r²SCAN+rVV10, optB88-vdW and RPBE are single points on those structures. optB88-vdW is close kin to rev-vdW-DF2, so their agreement shows little, and RPBE has no dispersion, so it binds large fragments too weakly. A star marks what is adsorbed. Each fragment is alone in its cell on a clean face, where a film that grows is crowded and rough. Energies are electronic, with no zero-point energy unless they say so. Against 9 binding energies of H, O and small molecules on Ru, Rh and Ir, derived from measurements, the mean absolute error was 0.33 eV (29% of the mean size) in rev-vdW-DF2, 0.49 (43%) in r²SCAN+rVV10, 0.33 (29%) in optB88-vdW and 0.29 (25%) in RPBE. In rev-vdW-DF2, all of them were too strong. RPBE's error is mostly that of NH₃ and two alkanes, which it binds too weakly or not at all. In rev-vdW-DF2, 7 differences between them of over 0.2 eV (0.61 on average) were 25% off, and 100% had the right sign. So rev-vdW-DF2 missed our pass mark (0.2 eV and 25%, with differences under 50% off and 85% right in sign). Trends between faces are barely tested. No measured case had a halogen, a precursor or a large ligand, or was on Mo or a compound. In all 26 whole reactions that were checked against tabulated enthalpies (of metal halides, carbonyls and RuO₄), all four methods put the way from the gaseous precursor to the film too far uphill, by a mean 1.6 to 1.9 eV a molecule (47% to 57% of the mean size). Their spread doesn't show this error, and how it's shared among the steps is unknown."], "members": [{"member": "Al₃Sc(111)", "rev-vdW-DF2": -0.05, "r²SCAN+rVV10": -0.12, "optB88-vdW": 0.02, "RPBE": -0.05}, {"member": "Al₃Ta(110)", "rev-vdW-DF2": 0.07, "r²SCAN+rVV10": 0.19, "optB88-vdW": 0.07, "RPBE": -0.25}, {"member": "Al₃Ti(110)", "rev-vdW-DF2": -0.28, "r²SCAN+rVV10": -0.18, "optB88-vdW": -0.28, "RPBE": -0.49}, {"member": "D0₂₃-ZrAl₃(110)", "rev-vdW-DF2": -0.22, "r²SCAN+rVV10": -0.14, "optB88-vdW": -0.21, "RPBE": -0.51}, {"member": "γ-TiAl(110)", "rev-vdW-DF2": -0.12, "r²SCAN+rVV10": -0.04, "optB88-vdW": -0.12, "RPBE": -0.4}], "agreement": {"margin": 0.05, "all methods but RPBE": {"on_each_member's_sign": {"agree": 3, "disagree": 0, "too_close_to_tell": 2}, "on_each_pair's_order": {"agree": 6, "disagree": 1, "too_close_to_tell": 3}}, "all methods": {"on_each_member's_sign": {"agree": 2, "disagree": 1, "too_close_to_tell": 2}, "on_each_pair's_order": {"agree": 6, "disagree": 2, "too_close_to_tell": 2}}, "r²SCAN+rVV10 against rev-vdW-DF2": {"on_each_member's_sign": {"agree": 3, "disagree": 0, "too_close_to_tell": 2}, "on_each_pair's_order": {"agree": 7, "disagree": 1, "too_close_to_tell": 2}, "mean_difference": 0.062, "mean_absolute_difference_as_percent_of_the_mean_size": 60.8, "mean_absolute_difference_in_changes_between_members_as_percent_of_their_mean_size": 46.0}, "optB88-vdW against rev-vdW-DF2": {"on_each_member's_sign": {"agree": 4, "disagree": 0, "too_close_to_tell": 1}, "on_each_pair's_order": {"agree": 9, "disagree": 0, "too_close_to_tell": 1}, "mean_difference": 0.016, "mean_absolute_difference_as_percent_of_the_mean_size": 10.8, "mean_absolute_difference_in_changes_between_members_as_percent_of_their_mean_size": 17.2}, "RPBE against rev-vdW-DF2": {"on_each_member's_sign": {"agree": 3, "disagree": 1, "too_close_to_tell": 1}, "on_each_pair's_order": {"agree": 8, "disagree": 1, "too_close_to_tell": 1}, "mean_difference": -0.22, "mean_absolute_difference_as_percent_of_the_mean_size": 148.6, "mean_absolute_difference_in_changes_between_members_as_percent_of_their_mean_size": 82.8}}}, {"quantity": "the barrier, as the rise from the reactants to the highest of them, the top and the products, in eV", "methods_and_checks": ["Plane-wave PAW DFT. rev-vdW-DF2 made the structures and vibrations, from starts that learned potentials proposed, and r²SCAN+rVV10, optB88-vdW and RPBE are single points on those structures. optB88-vdW is close kin to rev-vdW-DF2, so their agreement shows little, and RPBE has no dispersion, so it binds large fragments too weakly. A star marks what is adsorbed. Each fragment is alone in its cell on a clean face, where a film that grows is crowded and rough. Energies are electronic, with no zero-point energy unless they say so. Against 15 barriers of small molecules on Ru, Rh, Ir and NiAl, derived from measurements (three are those of functionals that match molecular beams, one of them RPBE), the mean absolute error was 0.41 eV (46% of the mean size) in rev-vdW-DF2, 0.50 (55%) in r²SCAN+rVV10, 0.35 (39%) in optB88-vdW and 0.16 (18%) in RPBE. On average rev-vdW-DF2 put the 7 from the gas 0.56 eV (77%) too low, the 5 splittings on the surface 0.29 eV (31%) too low and the 3 recombinations 0.28 eV (22%) too high. In rev-vdW-DF2, 29 differences between them of over 0.2 eV (0.87 on average) were 58% off, and 86% had the right sign. So rev-vdW-DF2 missed our pass mark (0.2 eV and 25%, with differences under 50% off and 85% right in sign). RPBE met it. Trends between faces are barely tested. No measured case had a halogen, a precursor or a large ligand, or was on Mo or a silicide. In all 26 whole reactions that were checked against tabulated enthalpies (of metal halides, carbonyls and RuO₄), all four methods put the way from the gaseous precursor to the film too far uphill, by a mean 1.6 to 1.9 eV a molecule (47% to 57% of the mean size). Their spread doesn't show this error, and how it's shared among the steps is unknown."]}]}